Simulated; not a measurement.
{"formula": "CaTeO4", "space_group": "Pbcn", "property": "effective masses", "method": {"name": "r²SCAN without spin–orbit coupling or phonons, as the bare bands' conductivity masses, averaged over each edge's carriers at 300 K", "program": "The DFT code and BoltzTraP2 26.3.1", "known_error": "We have no test on bands as narrow as its holes', whose masses depend strongly on the functional, and whose real carriers often hop as small polarons, while in our tests the electrons' masses of 12 semiconductors were 8% off HSE06's."}, "notes": ["A carrier's mass is the harmonic mean over directions.", "The distance to the next band is the least at one k-point, among the states within 0.1 eV of the edge.", "The remaining notes are on the crystal's structure and ground state.", "The gap in r²SCAN is typically 20 to 30% too narrow, by our tests."], "caution": "The crystal's structure or ground state is in some doubt; see the notes after the results.", "structure": {"cell": {"a": 5.233, "b": 12.689, "c": 5.005}, "sites": [["Ca", "4c", 0, 0.1697, 0.25], ["Te", "4c", 0, 0.4278, 0.25], ["O", "8d", 0.2021, 0.4559, 0.572], ["O", "8d", 0.2198, 0.327, 0.1159]], "relaxed_in": "r²SCAN", "starting_structure": "a calculated one from the Materials Project"}, "values": {"electron_mass_mₑ": 0.58, "electron_masses_by_direction_mₑ": {"along c": 0.51, "along b": 0.53, "along a": 0.77}, "electron_density_of_states_mass_mₑ": 0.57, "effective_density_of_conduction_states_at_300_K_per_cm3": 1.1e+19, "conduction_bottom_at": "Γ", "distance_to_the_next_conduction_band_eV": 0.57, "hole_mass_mₑ": 5.1, "hole_masses_by_direction_mₑ": {"along a": 2.6, "along c": 5.6, "along b": 46}, "hole_density_of_states_mass_mₑ": 6.0, "effective_density_of_valence_states_at_300_K_per_cm3": 3.7e+20, "valence_top_at": "Γ", "distance_to_the_next_valence_band_eV": 0.0}, "ground_state": {"method": "r²SCAN", "program": "dft", "energy_above_hull_meV_per_atom": 0, "magnetic_order": "none"}, "notes_on_the_results": {"notes": ["The remaining notes are on the crystal's structure and ground state.", "Learned potentials relaxed some other structures of this formula and put them higher, and DFT didn't calculate them, so one may still be lower."]}, "run_times": {"this_property": ["r²SCAN single point with band energies, 5 runs (24 atoms, 32 k-points): from 11 s (bands at 40 k-points) to 32 s (bands at 320 k-points) on 16 vCPUs, summing to 2.0 min.", "r²SCAN single point with band energies (24 atoms, 32 k-points, bands at 14 k-points): 18 s on 4 vCPUs (AMD EPYC).", "BoltzTraP2, band interpolation and Boltzmann transport (24 atoms, 10 bands, 364 irreducible k-points): 18 s on 4 vCPUs (AMD EPYC).", "Together these used 34 vCPU-minutes."]}}